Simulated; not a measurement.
{"formula": "Rb2SrPa2O7", "space_group": "I4/mmm", "property": "refractive index and optical absorption", "method": {"name": "r²SCAN by independent particles, moved to HSE06's gap, without excitons, local fields, phonons or spin–orbit coupling", "program": "dft", "known_error": "In our tests on 54 crystals with direct gaps over 1.2 eV, it missed the refractive index measured below the gap by 3% on average, while Abbe numbers were about a quarter too high, and absorption near the edge was often only half the measured."}, "notes": ["If p, d or f levels of Pa form a band edge, spin–orbit coupling mixes them, which can brighten a weak or forbidden transition, though not one that parity forbids, and can shrink the spread between polarisations. r²SCAN misplaces the f levels of Pa, so the transitions from or to them are unreliable.", "The onsets share the error of HSE06's gap. In our three tests on gaps that end in an empty f level, HSE06 without spin–orbit coupling lay 0 to 1.1 eV above the measured optical gap.", "Coordinates of k are in the reciprocal axes of the conventional cell.", "The remaining notes are on the crystal's structure and ground state.", "Few compounds of Pa have been made, so a missing competing phase is likelier than usual.", "Where empty 5f levels set the gap, that in r²SCAN can be far narrower than a hybrid functional's, and we haven't tested it against measurement.", "With spin–orbit coupling a gap in r²SCAN is usually too narrow, so it needn't be nearer the real one than the gap without."], "caution": "Some of these results are doubtful; see the notes after them.", "structure": {"cell": {"a": 4.384, "c": 22.938}, "sites": [["Rb", "4e", 0, 0, 0.1941], ["Sr", "2a", 0, 0, 0], ["Pa", "4e", 0, 0, 0.4052], ["O", "2b", 0, 0, 0.5], ["O", "4e", 0, 0, 0.3168], ["O", "8g", 0, 0.5, 0.0813]], "relaxed_in": "r²SCAN", "starting_structure": "a calculated one from the Alexandria database"}, "values": {"refractive_index_at_long_wavelengths": 1.84, "electronic_permittivity": 3.39, "refractive_index_at_589_nm": 1.87, "refractive_index_at_589_nm_by_polarisation": {"across c": 1.85, "along c": 1.91}, "birefringence_at_long_wavelengths": 0.058, "birefringence_at_589_nm": 0.06, "abbe_number": 40, "onset_of_direct_absorption_at_1_per_μm_eV": 5.46, "onset_above_band_gap_eV": 0.33, "onset_of_direct_absorption_at_10_per_μm_eV": 6.03, "direct_absorption_at_589_nm_per_μm": 0, "efficiency_of_an_ideal_solar_cell_0.5_μm_thick_by_direct_absorption_percent": 0.0}, "ground_state": {"method": "r²SCAN", "program": "dft", "energy_above_hull_meV_per_atom": 33, "magnetic_order": "none"}, "notes_on_the_results": {"notes": ["Every transition is moved up by 1.55 eV, which makes the least direct gap 5.15 eV, as in HSE06. That is also its band gap, to within 0.02 eV.", "The transition across r²SCAN's least direct gap, at a point near k = (0.04, 0.04, 1), is forbidden or nearly so: its Kane energy 2|p|²/m is under 0.01 eV. The first transition at that point whose mean Kane energy is 1 eV or more lies 2.59 eV higher.", "Direct absorption that is under 1 per μm, but can still matter in a thick piece, begins at the least direct gap of 5.15 eV.", "Some polarisation reaches 1 per μm at 5.44 eV, and at 5.71 eV all of them do, a spread of 0.27 eV. By axis, it is first reached at 5.57 eV across c and 5.44 eV along c. In between, the strongest absorption falls back to 1.0 per μm, at 5.57 eV.", "Up to 12 eV, the mean ε₂, smoothed by 0.1 eV, has peaks of 3.1 at 6.8 eV and 4.5 at 10.0 eV.", "Spin–orbit coupling, which is left out, narrows the least direct gap by 0.46 eV, and may move the onsets by as much."]}, "run_times": {"this_property": ["HSE06 single point with band energies (12 atoms, 25 k-points, bands at 6 k-points): 66 s on 16 vCPUs (Intel Xeon).", "r²SCAN single point with independent-particle optics (12 atoms, 100 k-points, 50-point k-mesh for the optics, 121 bands, k·p interpolation between the k-points): 63 s on 4 vCPUs (Intel Xeon).", "r²SCAN single point with independent-particle optics (12 atoms, 100 k-points, 1 k-point for the optics, 53 empty bands): 30 s on 4 vCPUs (Intel Xeon).", "Together these used 24 vCPU-minutes."]}}